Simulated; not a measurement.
{"formula": "Cs2KVOF5", "space_group": "I4mm", "property": "band gap", "method": {"name": "HSE06, without phonons or spin–orbit coupling", "program": "dft", "known_error": "In our tests on seven magnetic oxides of Ti or V, HSE06's gap was 0.9 to 2.2 eV wider than the measured one."}, "notes": ["Excitations within a partly filled d shell can absorb light far below this gap.", "Coordinates of k are in the reciprocal axes of the conventional cell.", "The remaining notes are on the crystal's structure and ground state.", "r²SCAN+U can choose the wrong magnetic order, or give one to a crystal that really has none.", "A U can give moments to a compound with one d electron that really has none, as it does the metal SrVO₃, and VO₂, whose ions really pair."], "caution": "The crystal's structure or ground state is in some doubt; see the notes after the results.", "values": {"band_gap_eV": 4.17, "gap_type": "direct", "valence_top_at": "zone-boundary point k = (0.5, 0.5, 0)", "conduction_bottom_at": "zone-boundary point k = (0.5, 0.5, 0)", "least_direct_gap_eV": 4.17, "sizes_of_the_largest_moments_within_atomic_spheres_μB": {"V": 0.74}}, "structure": {"cell": {"a": 6.393, "c": 8.948}, "sites": [["Cs", "4b", 0, 0.5, 0], ["K", "2a", 0, 0, 0.2488], ["V", "2a", 0, 0, 0.7353], ["O", "2a", 0, 0, 0.5516], ["F", "2a", 0, 0, 0.9619], ["F", "8c", 0.2143, 0.2143, 0.758]], "relaxed_in": "r²SCAN+U (U = 1 eV on V)", "starting_structure": "a calculated one from the Open Quantum Materials Database"}, "ground_state": {"method": "r²SCAN+U", "program": "dft", "energy_above_hull_meV_per_atom": 0, "band_gap_eV": 2.33, "magnetic_order": "ferromagnetic", "kind_of_order_is_decided_in_this_method": false}, "notes_on_the_results": {"notes": ["Both edges belong to the majority spin.", "The remaining notes are on the crystal's structure and ground state.", "The magnetic order is undecided, since the lowest states are too close to rank with confidence.", "The gap depends on the order: in r²SCAN+U and on the same k-points, another state, with opposed spins and no net moment, has a gap that is 0.08 eV wider."]}, "run_times": {"this_property": ["HSE06 single point with band energies (10 atoms, 75 k-points, bands at 4 k-points, spin-polarised): 59 s on 16 vCPUs (Intel Xeon)."]}}